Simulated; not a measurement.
{"formula": "YPaN2Se", "space_group": "I4mm", "property": "refractive index and optical absorption", "method": {"name": "r²SCAN by independent particles, moved to HSE06's gap, without excitons, local fields, phonons or spin–orbit coupling", "program": "dft", "known_error": "In our tests on 54 crystals with direct gaps over 1.2 eV, it missed the refractive index measured below the gap by 3% on average, while Abbe numbers were about a quarter too high, and absorption near the edge was often only half the measured."}, "notes": ["If p, d or f levels of Pa form a band edge, spin–orbit coupling mixes them, which can brighten a weak or forbidden transition, though not one that parity forbids, and can shrink the spread between polarisations. r²SCAN misplaces the f levels of Pa, so the transitions from or to them are unreliable.", "The onsets share the error of HSE06's gap. In our three tests on gaps that end in an empty f level, HSE06 without spin–orbit coupling lay 0 to 1.1 eV above the measured optical gap.", "The remaining notes are on the crystal's structure and ground state.", "Few compounds of Pa have been made, so a missing competing phase is likelier than usual.", "The gap in r²SCAN is typically 20 to 30% too narrow, by our tests.", "With spin–orbit coupling a gap in r²SCAN is usually too narrow, so it needn't be nearer the real one than the gap without."], "caution": "Some of these results are doubtful; see the notes after them.", "values": {"refractive_index_at_long_wavelengths": 2.86, "electronic_permittivity": 8.15, "refractive_index_at_589_nm": 3.14, "refractive_index_at_589_nm_by_polarisation": {"across c": 3.26, "along c": 2.9}, "birefringence_at_long_wavelengths": 0.268, "birefringence_at_589_nm": 0.354, "abbe_number": null, "onset_of_direct_absorption_at_1_per_μm_eV": 2.68, "onset_above_band_gap_eV": 0.08, "onset_of_direct_absorption_at_10_per_μm_eV": 3.01, "direct_absorption_at_589_nm_per_μm": 0, "efficiency_of_an_ideal_solar_cell_0.5_μm_thick_by_direct_absorption_percent": 8.9}, "structure": {"cell": {"a": 3.889, "c": 12.154}, "sites": [["Y", "2a", 0, 0, 0], ["Pa", "2a", 0, 0, 0.3203], ["N", "4b", 0, 0.5, 0.4003], ["Se", "2a", 0, 0, 0.6567]], "relaxed_in": "r²SCAN", "starting_structure": "a calculated one from the Alexandria database"}, "ground_state": {"method": "r²SCAN", "program": "dft", "energy_above_hull_meV_per_atom": 0, "magnetic_order": "none"}, "notes_on_the_results": {"notes": ["Every transition is moved up by 0.61 eV, which makes the least direct gap 2.66 eV, as in HSE06. The band gap in HSE06 is 2.60 eV, and without phonons nothing is absorbed between the two.", "The transition across r²SCAN's least direct gap, at Γ, is weak: its Kane energy 2|p|²/m is 0.74 eV, as a mean over polarisations (1.1 across c and 0.00 along c). That is summed over the 2 transitions within about 0.03 eV of the lowest. The first transition at that point whose mean Kane energy is 1 eV or more lies 0.48 eV higher.", "Some polarisation reaches 1 per μm at 2.67 eV, and at 2.99 eV all of them do, a spread of 0.32 eV. By axis, it is first reached at 2.67 eV across c and 2.99 eV along c.", "Up to 10 eV, the mean ε₂, smoothed by 0.1 eV, has a peak of 13 at 3.8 eV.", "The mean index rises by 0.3262 from 656 to 486 nm, for an Abbe number of 6.6, which doesn't count, since the crystal absorbs at or near those wavelengths.", "Sunlight (AM1.5G) offers 5.0 mA/cm² above the band gap of 2.60 eV, of which a film 500 nm thick on a mirror, with no reflection at its front, absorbs 4.2 by direct transitions. With only the radiative loss of a perfect absorber with that gap, a film's efficiency would be 8.9%.", "Spin–orbit coupling, which is left out, narrows the least direct gap by 0.19 eV, and may move the onsets by as much."]}, "run_times": {"this_property": ["HSE06 single point with band energies (5 atoms, 147 k-points, bands at 7 k-points): 50 s on 16 vCPUs (AMD EPYC).", "r²SCAN single point with independent-particle optics (5 atoms, 200 k-points, 100-point k-mesh for the optics, 61 bands, k·p interpolation between the k-points): 37 s on 4 vCPUs (Intel Xeon).", "r²SCAN single point with independent-particle optics (5 atoms, 200 k-points, 1 k-point for the optics, 26 empty bands): 10 s on 4 vCPUs (AMD EPYC).", "Together these used 16 vCPU-minutes."]}}